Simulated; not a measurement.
{"formula": "Sc6AlSi2", "space_group": "Immm", "property": "Bader charges", "method": {"name": "r²SCAN, with Bader's analysis of the density", "program": "our DFT code", "known_error": "In our tests on over 100 crystals, our DFT code's and VASP's mean charges of an element differed by 0.01 e in the median, and by about 0.3 e at most, in perchlorates, where our DFT code's match a calculation with all the electrons."}, "notes": ["Sites are numbered by element in the order of the structure's list, and are given only where an element's atoms differ by 0.05 e or more.", "A Bader charge is not an oxidation state: in a salt it's usually smaller, and in an alloy it also counts how the atoms share the space.", "Our own script averages the atoms' charges, and gives any maximum of the density on a bond between two like atoms of a non-metal or metalloid to those atoms.", "Electrons between the atoms, as in an electride, count as an atom's unless the density has a maximum there."], "caution": "The crystal's structure or ground state is in some doubt; see the notes after the results.", "values": {"mean_charges_e": {"Sc": 1.12, "Al": -2.37, "Si": -2.16}, "charges_of_unlike_sites_e": {"Sc1": 1.21, "Sc2": 0.85, "Sc3": 1.29, "Al1": -1.95, "Al2": -2.8, "Si1": -2.21, "Si2": -2.11}, "mean_basin_volumes_Å3": {"Sc": 15.5, "Al": 37.1, "Si": 28.4}}, "structure": {"cell": {"a": 8.693, "b": 8.892, "c": 9.661}, "sites": [["Sc", "8l", 0, 0.295, 0.3222], ["Sc", "8m", 0.1975, 0, 0.2478], ["Sc", "8n", 0.1831, 0.276, 0], ["Al", "2a", 0, 0, 0], ["Al", "2c", 0.5, 0.5, 0], ["Si", "4e", 0.3474, 0, 0], ["Si", "4j", 0.5, 0, 0.378]], "relaxed_in": "r²SCAN", "starting_structure": "a calculated one from the Alexandria database"}, "ground_state": {"method": "r²SCAN", "program": "our DFT code", "energy_above_hull_meV_per_atom": 29, "magnetic_order": "antiferromagnetic", "kind_of_order_is_decided_in_this_method": false}, "notes_on_the_results": {"notes": ["The remaining notes are on the crystal's structure and ground state.", "The magnetic order is undecided, since the lowest states are too close to rank with confidence. Only some starts reach its moments, and DFT often gives such a metal moments that the real one lacks, so this one's may not be real."]}, "run_times": {"this_property": ["Our DFT code, r²SCAN single point with Bader charges (36 atoms, 128 k-points, spin-polarised): 2.6 min on 16 vCPUs (AMD EPYC)."]}}